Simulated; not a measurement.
{"formula": "MoS2", "space_group": "R3m", "property": "a dopant's or impurity's charge states, levels and formation energy", "of": {"defect": "interstitial Cu"}, "series": ["Guests between the atoms in MoS2 (R3m)", "Cu between the atoms in different crystals"], "results": {"r²SCAN+rVV10": {"method": {"name": "r²SCAN+rVV10 supercell at one k-point, searched from several starting structures in PBEsol, corrected for its size, and set against HSE06's band edges, with the energies of the states that are stable or nearly so from a larger supercell of 96 atoms at four k-points", "program": "VASP 6.6.1 for the supercells and the alignment of the band edges, and our DFT code for the host's permittivities, gap in HSE06 and competing phases, with our own scripts for the search, the relaxations and the size correction", "known_error": "As it's run here, against 10 measured levels of interstitials (all in Si or Ge), this method was 0.08 eV off on average, or 7% of the gap (18% at worst), where guessing mid-gap is 27% off. Any that it didn't find in the gap (2) count as at its edge. That passed our mark. The tests of the method as it's run here weren't blind: the calculation, and our rules for which values count, were refined after results on those cases had been seen, though nothing was fitted to them. Formation energies were checked only for 8 interstitial 3d metals in Si, and were 0.43 eV (16%) from measured ones on average, and mostly too low.", "formation_energies": "They are VASP's, all lowered by 0.02 eV, which is our DFT code's difference from it on single points at a charge of +1, each with its own elements. That is because VASP's PAW files here are lighter."}, "values": {"host_band_gap_in_HSE06_eV": 1.43, "stable_charges": [1, 0], "transition_levels": [{"charges": "+1/0", "rests_on": "a hydrogen-like model with r²SCAN's band mass", "above_valence_band_eV": 1.35, "below_conduction_band_eV": 0.08, "kind": "shallow donor"}], "formation_energy_with_fermi_level_at_valence_band_top_eV": {"+1": 0.22, "0": 1.57, "-1": 3.14}, "formation_energy_with_fermi_level_in_mid_gap_eV": 0.93, "growth_for_these_energies": {"favours_the_defect": "most", "chemical_potentials_from_elements_at_0_K_eV": {"Cu": 0.0}, "in_equilibrium_with": ["elemental Cu"]}}, "bader_charges": {"method": "Bader's partition of r²SCAN+rVV10's density in our DFT code, on VASP's structures and spins, in units of e. They are usually much smaller than formal charges.", "by_the_cell's_charge": {"+1": {"guest": 0.59, "nearest_neighbours": [{"element": "S", "count": 4, "mean_charge": -0.73, "in_the_perfect_crystal": -0.66}]}}}, "second_code": {"method": "Our DFT code repeated the stable states in r²SCAN+rVV10 as single points on VASP's structures and spins, with its own PAW files and its own energies of the elements. It then searched each for a lower electronic state, with the spin free and the atoms held. The structures, the band edges, any change in a larger supercell and any hydrogen-like estimate are taken from the first calculation, so those aren't checked.", "formation_energy_from_the_elements_in_mid_gap": {"VASP_eV": 0.95, "dft_eV": 0.93, "difference_as_percent": -2.0}, "search_by_charge": {"+1": "It found no state more than 0.05 eV lower."}}}, "HSE06": {"method": {"name": "HSE06 supercell at one k-point, with the atoms relaxed from where r²SCAN+rVV10 left them after a search in PBEsol, and corrected for its size, with r²SCAN+rVV10's changes of energy in a larger supercell of 96 atoms at four k-points", "program": "Our DFT code, after the semilocal runs in VASP 6.6.1, with our own scripts for the search, the relaxations and the size correction", "known_error": "As it's run here, against 9 measured levels of interstitials (all in Si or Ge), this method was 0.13 eV off on average, or 12% of the gap (28% at worst), where guessing mid-gap is 26% off. Any that it didn't find in the gap (2) count as at its edge. That missed our pass mark, since it lacked over a fifth of the levels. It gave no value for 1 more. The tests of the method as it's run here weren't blind: the calculation, and our rules for which values count, were refined after results on those cases had been seen, though nothing was fitted to them."}, "values": {"host_band_gap_eV": 1.3, "stable_charges": [1, 0], "transition_levels": [{"charges": "+1/0", "rests_on": "a hydrogen-like model with r²SCAN's band mass", "above_valence_band_eV": 1.22, "below_conduction_band_eV": 0.08, "kind": "shallow donor"}]}}, "DD-RSH-CAM": {"method": {"name": "DD-RSH-CAM supercell at one k-point, with the atoms relaxed from where r²SCAN+rVV10 left them after a search in PBEsol, and corrected for its size, with r²SCAN+rVV10's changes of energy in a larger supercell of 96 atoms at four k-points", "program": "Our DFT code, after the semilocal runs in VASP 6.6.1, with our own scripts for the search, the relaxations and the size correction", "known_error": "As it's run here, against 9 measured levels of interstitials (all in Si or Ge), this method was 0.23 eV off on average, or 20% of the gap (54% at worst), and mostly too high, where guessing mid-gap is 26% off. Any that it didn't find in the gap (2) count as at its edge. That missed our pass mark, since it lacked over a fifth of the levels. It gave no value for 1 more. The tests of the method as it's run here weren't blind: the calculation, and our rules for which values count, were refined after results on those cases had been seen, though nothing was fitted to them."}, "values": {"host_band_gap_eV": 1.32, "stable_charges": [1, 0], "transition_levels": [{"charges": "+1/0", "above_valence_band_eV": 1.21, "below_conduction_band_eV": 0.11, "doubt": "One of its states may have a widely spread carrier, so it is less sure"}]}}}, "agreement": "The functionals r²SCAN+rVV10, HSE06 and DD-RSH-CAM agree that this defect can turn positive (a donor level), and that it is stable at a charge of +1 and 0. A level counts here however deep it is, and needn't dope the crystal. The one level that can be compared is (+1/0): r²SCAN+rVV10, HSE06 and DD-RSH-CAM put it 94%, 94% and 92% of the way up their gaps, and differ by 2% of the gap. In r²SCAN+rVV10 and HSE06 it is taken as shallow, with a hydrogen-like model's depth. These results aren't independent: the hybrids start from r²SCAN+rVV10's structures and spins, or from each other's, and try no other charge, and r²SCAN+rVV10 takes HSE06's band edges.", "formation_energy_from_the_elements_in_mid_gap": {"about": "The guest comes from its element at 0 K, and any atom that it replaces returns to its own, so no compound limits their chemical potentials. The Fermi level is in the middle of HSE06's gap, and each method has its own lowest charge there. The elements have r²SCAN's structures and magnetic orders in each method, but for weak moments and moves worth under 0.05 eV, and any change that r²SCAN found in a larger supercell is added in each. Unless it's noted otherwise, the r²SCAN and rev-vdW-DF2 values are VASP's, shifted by our DFT code's difference from it on single points in r²SCAN. The HSE06 value comes from the same code and supercells as its levels, with no dispersion forces. The rev-vdW-DF2 value comes from single points in VASP on r²SCAN's structures and spins, at each charge within 0.5 eV of the lowest in r²SCAN. HSE06's and rev-vdW-DF2's formation energies haven't been checked against measurements.", "r²SCAN+rVV10": {"program": "VASP, shifted towards our DFT code", "charge": 1, "energy_eV": 0.93}, "HSE06": {"program": "our DFT code", "charge": 1, "energy_eV": 0.94, "by_charge_with_fermi_level_at_valence_band_top_eV": {"+1": 0.29}}, "rev-vdW-DF2": {"program": "VASP, shifted towards our DFT code", "charge": 1, "energy_eV": 1.08}, "agreement": {"on_the_sign": "they agree", "spread_eV": 0.15, "spread_as_percent_of_the_mean_size": 15}}, "explaining_quantities": {"about": "These are for the first supercell, and the charges that came out stable, except those whose energy is only an estimate. Each functional relaxes from the last one's structure, and stops once it's predicted to gain under 8 meV more (16 in r²SCAN, after its first step), so distances may be a few hundredths of an Å off its own minimum, or still the last one's. One k-point can split bonds that should be equal, by as much as 6% for a soft centre in a narrow gap, and so a splitting of that size doesn't show a real distortion. A guest's move off its site may be false too. Orbitals are Kohn–Sham ones at the supercell's one k-point, which misses the band edges, and count from that functional's own valence-band top with no correction for the cell's charge, so they aren't transition levels. The nearest atoms needn't all be bonded.", "host_band_edges_on_r²SCAN+rVV10's_structure_with_the_mean_potentials_aligned": {"r²SCAN+rVV10": {"valence_band_top_eV": 0.0, "conduction_band_bottom_eV": 1.03}, "HSE06": {"valence_band_top_eV": -0.29, "conduction_band_bottom_eV": 1.14}}, "host_static_permittivity_in_r²SCAN_principal_values": [5.9, 14.9, 14.9], "r²SCAN+rVV10": {"moments_and_shares": "within VASP's atomic spheres", "by_charge": {"+1": {"no_atom_moved_in_this_functional": true, "nearest_atoms_Å": {"S": [2.11, 2.21, 2.22, 2.23]}, "largest_move_of_a_host_atom_Å": 0.13, "the_cell's_moment_μB": 0, "highest_filled_orbital": {"eV": -0.5, "percent_on_the_guest": 5}, "lowest_empty_orbital": {"eV": 1.06, "percent_on_the_guest": 3}}}}, "HSE06": {"moments_and_shares": "Hirshfeld's and Voronoi's, in our DFT code", "by_charge": {"+1": {"nearest_atoms_Å": {"S": [2.13, 2.23, 2.24, 2.24]}, "largest_move_of_a_host_atom_Å": 0.14, "the_cell's_moment_μB": 0, "highest_filled_orbital": {"eV": -0.57, "percent_on_the_guest": 4}, "lowest_empty_orbital": {"eV": 1.45, "percent_on_the_guest": 1}}}}, "DD-RSH-CAM": {"moments_and_shares": "Hirshfeld's and Voronoi's, in our DFT code", "by_charge": {"+1": {"nearest_atoms_Å": {"S": [2.13, 2.24, 2.25, 2.25]}, "largest_move_of_a_host_atom_Å": 0.16, "the_cell's_moment_μB": 0, "highest_filled_orbital": {"eV": -0.57, "percent_on_the_guest": 2}, "lowest_empty_orbital": {"eV": 1.47, "percent_on_the_guest": 0}}, "0": {"nearest_atoms_Å": {"S": [2.14, 2.26, 2.26, 2.27]}, "largest_move_of_a_host_atom_Å": 0.18, "the_cell's_moment_μB": 1, "moment_on_the_guest_μB": 0.01, "highest_filled_orbital": {"eV": 0.87, "percent_on_the_guest": 1}, "lowest_empty_orbital": {"eV": 1.52, "percent_on_the_guest": 0}}}}}, "structure": {"host": {"relaxed_in": "r²SCAN+rVV10", "relaxed_by": "our DFT code", "cell": {"a": 3.175, "c": 18.585}, "sites": [["Mo", "3a", 0, 0, 0], ["S", "3a", 0, 0, 0.2497], ["S", "3a", 0, 0, 0.417]], "starting_structure": "a measured one from the Crystallography Open Database"}, "defect_in_r²SCAN+rVV10": {"supercell_vectors_Å": [[6.351, -3.667, -6.195], [0.0, 7.333, -6.195], [6.351, 3.667, 6.195]], "the_16_nearest_atoms_from_the_guest_by_charge_Å": {"+1": [["S", -0.01, 0.01, 2.11], ["S", 1.66, -0.95, -1.1], ["S", -1.68, -0.95, -1.1], ["S", -0.01, 1.94, -1.1], ["Mo", -0.01, 0.01, -2.65], ["S", 1.57, -2.73, 1.99], ["S", 3.16, 0.01, 1.99], ["S", -1.59, -2.73, 1.99], ["S", 1.58, 2.75, 1.99], ["S", -3.18, 0.01, 1.99], ["S", -1.59, 2.75, 1.99], ["S", -0.01, -3.67, -1.11], ["S", 3.18, 1.85, -1.11], ["S", -3.2, 1.85, -1.11], ["Mo", -0.01, -1.85, 3.58], ["Mo", 1.61, 0.95, 3.58]]}}}, "notes": {"on all the methods": ["Charges from +3 to −1 were calculated, in a supercell of 48 atoms whose images lie 9.6 Å apart. There, at one mean-value k-point, away from Γ, VASP relaxed 62 defect structures with PBEsol, and then, with r²SCAN+rVV10, the best at each charge that the defect held. A relaxation stops, often at its first step in the second functional, once it is predicted to gain under 4 meV more in the first or 8 meV in the second (16 after its first step), and that gain is counted. One that runs out of steps may have up to 50 meV left. The size correction (after Kumagai and Oba) uses a static permittivity of 5.9 to 14.9 by axis. That correction takes the crystal as uniform, and served for the search's comparisons of sites, structures and spins in PBEsol and r²SCAN+rVV10, and for relaxation energies. For the formation energies and levels it was then replaced, in each functional and supercell, by a like correction for a Gaussian charge in a stack of dielectric slabs, one for each layer, with 0.7 Å of vacuum between them and the same overall permittivities. That includes a dipole across the nearest gap between layers, whose size was matched to the far atoms' potentials. None of the tests against measurements used the slabs. Of the structures in PBEsol, 36 began from random places, at charges of +1, 0 and −1, and nine of these came to no usable end. Where PBEsol left other forms near the best there, the lowest few were relaxed in r²SCAN+rVV10 too. Last, three in PBEsol began from the best structure of a nearby charge. That stage, with its finds carried to nearby charges, lowered the first supercell's own state by 0.07 eV at −1.", "Only its likeliest places and some random ones were calculated, so a lower one may have been missed.", "A guest that takes a host atom's site, and leaves that atom between the others, can count as this defect too, but the search often misses such forms. The values aren't compared with those of the two as separate defects, which may cost less.", "Only the nearest neighbours are listed, so longer bonds may be left out.", "Every value leaves out spin–orbit coupling, which in r²SCAN+rVV10 narrows the host's gap by 0.03 eV (3%).", "The host was relaxed with its symmetry kept. On a coarser k-mesh that both codes took, VASP's gap with the supercell's PAW files differs from our DFT code's in HSE06 by +0.014 eV (+1.0%), and in DD-RSH-CAM by +0.005 eV (+0.4%).", "DD-RSH-CAM's share of exact exchange comes from the electronic permittivity in r²SCAN, and wasn't made self-consistent. Fitted to the screening in the random-phase approximation on r²SCAN's bands, its inverse range is 1.39 Å⁻¹.", "The search can still miss a lower structure. In 91 settled defects of a random sample, twelve further random starting structures at each charge that they held lowered the least energy at some Fermi level by over 0.1 eV in 11, in r²SCAN's first supercell. The median of those falls was 0.4 eV (17% of the gap), and the largest 1.9 eV. Counting unstable charges too, 27 of 424 states fell by over 0.1 eV. This record's values include no such further random structures.", "At a charge of −1, the stage with random starts replaced the search's earlier state, for a gain of under 0.5 eV. That earlier state didn't go on to any larger supercell or hybrid, where it could be the lower. ", "To scale any error here, 0.1 eV is 7% of this crystal's gap in HSE06. The tests and other runs of ours that the methods' notes cite mostly used earlier builds of the programs."], "on r²SCAN+rVV10": ["Aligned by the mean electrostatic potential, HSE06's valence-band top lies 0.29 eV below r²SCAN+rVV10's, and its conduction-band bottom 0.11 eV above r²SCAN+rVV10's, whose gap is 1.03 eV with the supercell's settings. Unless it is said below, a deep level stays put while those edges move, so its depth changes by that edge's shift.", "With r²SCAN+rVV10, VASP also relaxed the states that are stable or nearly so in a larger supercell, of 96 atoms whose images lie 12.7 Å apart, and corrected them likewise. That changed their energies by −0.03 eV at +1, +0.11 eV at 0 and +0.17 eV at −1. In that cell they and the perfect crystal were last relaxed with four k-points in place of one, which by itself changed their energies by up to 0.01 eV, except that a state with a trapped or a widely spread carrier kept one, and takes that change from a state without it. The results include those changes, while the structures are the first cell's. Any other charge takes the change of the nearest one that was repeated. Counting from the valence-band top, the first cell alone gave (+1/0) at 1.28 eV.", "The level (+1/0) is shallow: no deeper state of its electron was found by a search that began in PBEsol, and a hydrogen-like model with a calculated band mass of 0.68 free-electron masses binds it by roughly 0.076 eV. No negative state was found to be stable in the gap (though the crossing (+1/−1) lies only 0.03 eV inside the conduction band).", "At a charge of +1, it has 4 S at 2.11 to 2.23 Å.", "At a charge of −1 it or the atoms near it can rearrange, but the best such structure that was found misses being stable by 0.14 eV where it comes nearest: it has 6 S at 2.28 to 2.53 Å.", "Each layer's mean position in its plane was held, since in a supercell one defect can make whole layers slide, as it couldn't in a large crystal. Where Cu has a partly filled d or f shell, its levels are less sure, since r²SCAN misplaces such a shell.", "The chemical potentials rest on energies at 0 K in r²SCAN+rVV10, by our DFT code, of the elements, the host and any competing phases, each relaxed within its symmetry and searched for lower magnetic states in small cells. Those phases were picked from lists of known and predicted crystals by earlier calculations and learned potentials' estimates, so one may have been missed. Unmeasured cells that seem to be only the host with a little of the guest weren't counted."], "on HSE06": ["Our DFT code then relaxed the perfect cell and three of the defect's structures in HSE06, on the same lattice but without dispersion forces. The perfect cell's atoms moved by up to 0.02 Å, which gained 0.12 eV, and the defect's structures were given the same moves beforehand. The valence-band top and the gap of 1.30 eV are HSE06's by our DFT code for the crystal's own cell, whose atoms were relaxed likewise, but on a k-mesh and with its symmetry kept. That narrowed the gap by 0.13 eV.", "At each structure's end our DFT code searched for a lower electronic state, with the net spin free. The atoms were held in that search, so it can miss a state that is lower only once they have moved. For the states that count it found none more than 0.03 eV lower.", "With r²SCAN+rVV10, VASP also relaxed the states that are stable or nearly so in a larger supercell, of 96 atoms whose images lie 12.7 Å apart, and corrected them likewise. That changed their energies by −0.03 eV at +1, +0.11 eV at 0 and +0.17 eV at −1. In that cell they and the perfect crystal were last relaxed with four k-points in place of one, which by itself changed their energies by up to 0.01 eV, except that a state with a trapped or a widely spread carrier kept one, and takes that change from a state without it. HSE06 wasn't run in that cell, and its energies at those charges are given the same changes. Any other charge takes the change of the nearest one that was repeated.", "As the Fermi level rises through the gap, the defect's charge goes from +1 to 0. (+1/0) is shallow: no deeper state of its electron was found, and a hydrogen-like model with a calculated band mass of 0.68 free-electron masses binds it by roughly 0.076 eV. No negative state was found to be stable in the gap (though the crossing (+1/−1) lies only 0.11 eV inside the conduction band).", "Counting from the valence-band top, the study from r²SCAN+rVV10's energies, in HSE06's gap of 1.43 eV on r²SCAN's structure, has (+1/0) shallow, about 0.076 eV from the conduction-band bottom by a hydrogen-like model.", "At a charge of +1, it has 4 S at 2.13 to 2.24 Å.", "At a charge of −1 it can rearrange, but the best such structure that was found misses being stable by 0.30 eV where it comes nearest: it has 6 S at 2.30 to 2.54 Å.", "The defect's own relaxation in HSE06 gained 0.01 eV at +1, 0.07 eV at 0 and 0.01 eV at −1.", "Each layer's mean position in its plane was held, since in a supercell one defect can make whole layers slide, as it couldn't in a large crystal. Where Cu has a partly filled d or f shell, its levels are less sure, since its starting structures and spins come from semilocal functionals, and a hybrid too can misplace such a shell.", "A shallow level's depth isn't the hybrid's own, since the model takes the mass and permittivity that the study in r²SCAN used."], "on DD-RSH-CAM": ["Our DFT code then relaxed the perfect cell and three of the defect's structures in DD-RSH-CAM, on the same lattice but without dispersion forces. The perfect cell's atoms moved by up to 0.02 Å, which gained 0.13 eV, and the defect's structures were given the same moves beforehand. The valence-band top and the gap of 1.32 eV are DD-RSH-CAM's by our DFT code for the crystal's own cell, whose atoms were relaxed likewise, but on a k-mesh and with its symmetry kept. That narrowed the gap by 0.13 eV. DD-RSH-CAM's share of exact exchange falls from 100% at short range to 8% at long range, which is the inverse of the crystal's electronic permittivity, and is half way between at 0.3 Å. Where a band edge is made of d levels whose shell isn't full, DD-RSH-CAM's gap can be far too wide: by 1 to 3 eV in the monoxides from MnO to NiO (Liu et al., 2020, J. Phys.: Condens. Matter 32, 015502). In our tests it is 0.7 eV too wide in TiO₂, whose shell is empty, and in LiCoO₂, whose cobalt has no moment, it is 6.5 eV where HSE06 gives 4.2.", "A carrier is widely spread in the hybrid. Such an electron's level is less sure, and for interstitial 3d metals in Si has come out too shallow.", "At each structure's end our DFT code searched for a lower electronic state, with the net spin free. The atoms were held in that search, so it can miss a state that is lower only once they have moved. At a charge of −1 that search didn't finish.", "With r²SCAN+rVV10, VASP also relaxed the states that are stable or nearly so in a larger supercell, of 96 atoms whose images lie 12.7 Å apart, and corrected them likewise. That changed their energies by −0.03 eV at +1, +0.11 eV at 0 and +0.17 eV at −1. In that cell they and the perfect crystal were last relaxed with four k-points in place of one, which by itself changed their energies by up to 0.01 eV, except that a state with a trapped or a widely spread carrier kept one, and takes that change from a state without it. DD-RSH-CAM wasn't run in that cell, and its energies at those charges are given the same changes. Any other charge takes the change of the nearest one that was repeated.", "As the Fermi level rises through the gap, the defect's charge goes from +1 to 0. (+1/0) lies 1.21 eV above the valence-band top and 0.11 eV below the conduction-band bottom. No negative state was found to be stable in the gap (though the crossing (0/−1) lies only 0.08 eV inside the conduction band).", "Counting from the valence-band top, the study from r²SCAN+rVV10's energies, in HSE06's gap of 1.4 eV, has (+1/0) shallow, about 0.076 eV from the conduction-band bottom by a hydrogen-like model.", "At a charge of +1, it has 4 S at 2.13 to 2.25 Å. At a charge of 0, with one unpaired electron and 35% of the atoms' spin on two Mo, it has 4 S at 2.14 to 2.27 Å.", "At a charge of −1 it can rearrange, but the best such structure that was found misses being stable by 0.08 eV where it comes nearest: it has 6 S at 2.32 to 2.55 Å.", "The defect's own relaxation in DD-RSH-CAM gained 0.03 eV at +1, 0.10 eV at 0 and 0.02 eV at −1. At a charge of 0 a carrier has a wide orbital, which in so small a cell gains up to 0.17 eV too much by exchange with itself, so it may be bound that much less.", "Each layer's mean position in its plane was held, since in a supercell one defect can make whole layers slide, as it couldn't in a large crystal. Where Cu has a partly filled d or f shell, its levels are less sure, since its starting structures and spins come from semilocal functionals, and a hybrid too can misplace such a shell."]}, "run_times": ["HSE06 single point, with a search for lower states, in our DFT code (48 atoms): 235 s on 8 vCPUs (Intel Xeon).", "HSE06 relaxation, with a search for lower states, in our DFT code, 4 runs (48 to 49 atoms): 135 to 1,694 s each on 8 vCPUs (AMD EPYC, Intel Xeon).", "HSE06 band edges of the host in our DFT code, 2 runs (3 atoms): 19 to 21 s each on 16 vCPUs (Intel Xeon).", "HSE06 relaxation of the host's own cell in our DFT code (3 atoms): 12 s on 8 vCPUs (AMD EPYC).", "DD-RSH-CAM single point, with a search for lower states, in our DFT code (48 atoms): 827 s on 8 vCPUs (Intel Xeon).", "DD-RSH-CAM relaxation, with a search for lower states, in our DFT code, 4 runs (48 to 49 atoms): 213 to 3,920 s each on 8 vCPUs (AMD EPYC, Intel Xeon).", "DD-RSH-CAM band edges of the host in our DFT code, 2 runs (3 atoms): 25 to 49 s each on 16 vCPUs (Intel Xeon).", "DD-RSH-CAM relaxation of the host's own cell in our DFT code (3 atoms): 15 s on 8 vCPUs (Intel Xeon).", "HSE06 single point of a reference in our DFT code (1 atoms): 14 s on 8 vCPUs (AMD EPYC).", "r²SCAN+rVV10 single point, with a search for lower states, in our DFT code, 2 runs (48 to 49 atoms): 67 s each on 8 vCPUs (AMD EPYC).", "r²SCAN+rVV10 single point of a reference in our DFT code (1 atoms): 3 s on 8 vCPUs (AMD EPYC)."]}